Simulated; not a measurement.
{"formula": "C14H19NO4S", "space_group": "P2_1", "property": "effective masses", "method": {"name": "r²SCAN+rVV10 without spin–orbit coupling or phonons, as the bare bands' conductivity masses, averaged over each edge's carriers at 300 K", "program": "The DFT code and BoltzTraP2 26.3.1"}, "notes": ["A carrier's mass is the harmonic mean over directions.", "The distance to the next band is the least at one k-point, among the states within 0.1 eV of the edge.", "A density-of-states mass gives the effective density of states at 300 K, and can lie under the conductivity mass where a band isn't parabolic.", "Values are capped at 50 mₑ. A heavier mass is only rough, and the interpolation's noise can make it far too light.", "Coordinates of k are in the reciprocal axes of the conventional cell.", "The remaining notes are on the crystal's structure and ground state.", "In a crystal of molecules, the gap in r²SCAN+rVV10 was typically 35 to 45% narrower than by G₀W₀ in our tests."], "values": {"electron_mass_mₑ": 5.4, "electron_masses_by_direction_mₑ": {"along b": 3.7, "at 11° from [10−1]": 4.8, "at 22° from the normal to the bc plane": 14}, "electron_density_of_states_mass_mₑ": 4.8, "effective_density_of_conduction_states_at_300_K_per_cm3": 2.6e+20, "conduction_bottom_at": "zone-boundary point k = (0.5, 0, −0.5)", "distance_to_the_next_conduction_band_eV": 0.0, "hole_mass_mₑ": 9.1, "hole_masses_by_direction_mₑ": {"along a": 4.0, "along b": 16, "normal to the ab plane": "over 50"}, "hole_density_of_states_mass_mₑ": 12, "effective_density_of_valence_states_at_300_K_per_cm3": 9.9e+20, "valence_top_at": "near k = (0.4, 0, 0)", "distance_to_the_next_valence_band_eV": 0.0}, "structure": {"cell": {"a": 6.029, "b": 13.215, "c": 8.597, "beta": 93.75}, "sites": [["C", "2a", -0.0085, 0, 0.2875], ["C", "2a", 0.109, 0.3688, 0.536], ["C", "2a", 0.0962, 0.8217, 0.4514], ["C", "2a", 0.1456, 0.7256, 0.5416], ["C", "2a", 0.1615, 0.4573, 0.6179], ["C", "2a", 0.1668, 0.6039, 0.1051], ["C", "2a", 0.1954, 0.9528, 0.272], ["C", "2a", 0.2468, 0.8639, 0.3532], ["C", "2a", 0.3, 0.8832, 0.7831], ["C", "2a", 0.306, 0.0385, 0.654], ["C", "2a", 0.3157, 0.3414, 0.9619], ["C", "2a", 0.3404, 0.6443, 1.0039], ["C", "2a", 0.3357, 0.3013, 0.1273], ["C", "2a", 0.4177, 0.7817, 0.8156], ["H", "2a", 0.075, 0.5426, 0.0449], ["H", "2a", 0.047, 0.5703, 0.7732], ["H", "2a", 0.0258, 0.7145, 0.6301], ["H", "2a", 0.1297, 0.6598, 0.4642], ["H", "2a", 0.0487, 0.6619, 0.1357], ["H", "2a", 0.1256, 0.7539, 0.9269], ["H", "2a", 0.1421, 0.3598, 0.9314], ["H", "2a", 0.1406, 0.0228, 0.6014], ["H", "2a", 0.2285, 0.336, 0.4616], ["H", "2a", 0.249, 0.5709, 0.2098], ["H", "2a", 0.279, 0.1595, 0.0937], ["H", "2a", 0.2976, 0.0854, 0.7576], ["H", "2a", 0.2744, 0.3581, 0.2055], ["H", "2a", 0.3216, 0.4933, 0.6076], ["H", "2a", 0.3148, 0.9859, 0.1978], ["H", "2a", 0.4079, 0.8285, 0.3441], ["H", "2a", 0.3698, 0.2855, 0.8789], ["H", "2a", 0.4135, 0.4104, 0.9507], ["H", "2a", 0.4082, 0.0733, 0.5692], ["O", "2a", 0.1198, 0.9029, 0.8294], ["O", "2a", 0.2009, 0.2147, 0.1451], ["O", "2a", 0.4155, 0.9444, 0.6971], ["O", "2a", 0.4791, 0.1001, 0.004], ["N", "2a", 0.2865, 0.7303, 0.9264], ["S", "2a", 0.427, 0.7108, 0.6303]], "relaxed_in": "r²SCAN+rVV10", "starting_structure": "a measured one from the Crystallography Open Database"}, "ground_state": {"method": "r²SCAN+rVV10", "program": "dft", "energy_above_hull_meV_per_atom": 162, "magnetic_order": "none"}, "notes_on_the_results": {"notes": ["Holes, whose edge lies at a point near k = (0.4, 0, 0): 3.99 mₑ along a, 15.7 along b and 68 normal to the ab plane, with a harmonic mean of 9.12. Their density-of-states mass, with all bands and valleys, is 11.6 mₑ. At the edge's own wavevector, the next band lies 0.04 eV lower. Among the states within 0.1 eV of the edge, that vertical distance falls to zero.", "The remaining notes are on the crystal's structure and ground state.", "Its volume ends 5% smaller than in the measured structure from which it began. The calculation leaves out thermal and zero-point expansion."], "on_the_method": {"known_error": "We have no test on crystals of molecules or on bands as narrow as its electrons' and holes', whose masses depend strongly on the functional, and whose real carriers often hop as small polarons."}}, "run_times": {"this_property": ["r²SCAN+rVV10 single point with band energies, 6 runs (78 atoms, 18 k-points): from 23 s (bands at 1 k-point) to 3.3 min (bands at 320 k-points) on 16 vCPUs, summing to 8.6 min.", "BoltzTraP2, band interpolation and Boltzmann transport (78 atoms, 5 bands, 391 irreducible k-points): 2 s on 4 vCPUs (AMD EPYC).", "Together these used 2.3 vCPU-hours."]}}